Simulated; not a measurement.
{"formula": "Mg7Ga2Al2", "space_group": "P-1", "property": "relaxed structure and formation energy", "method": {"name": "r²SCAN", "program": "dft", "known_error": "On alloys and other crystals with few anions or none in our tests, it missed measured formation enthalpies by 0.05 eV per atom and volumes by 1.5% on average. Its competing phases and elements may have used any of our builds. Put on one zero, their energies agreed within 0.13 meV per atom in nine of ten, but about one magnetic run in fifty ended in another state."}, "notes": ["A learned potential took the relaxation's first steps, and DFT finished it. No distortion of lower symmetry was looked for, except any that an order of spins or orbitals brings, so the crystal may be unstable against one.", "The hull is built from a list of measured and predicted phases of these elements, in the same method. Most of those were relaxed by a learned potential and then loosely by DFT, which in a few left the potential's cell as it was.", "The states at the Fermi level are averaged over about 0.1 eV.", "A label such as Mg1 counts that element's sites, in the structure's order.", "The formation energy is relative to hcp Mg, α-Ga and fcc Al.", "Our list of phases has no other structure of this formula, so none was compared."], "values": {"formation_energy_eV_per_atom": -0.012, "energy_above_hull_meV_per_atom": 84, "cohesive_energy_eV_per_atom": 2.27, "band_gap_eV": 0.0, "states_at_fermi_level_per_eV_per_atom": 0.34, "unenhanced_sommerfeld_coefficient_mJ_per_K2_per_mol_of_atoms": 0.8, "density_g_per_cm3": 2.65, "volume_Å3_per_atom": 20.74, "magnetic_order": "none", "dimensions_of_bonding": 3, "is_polar": false, "nearest_neighbours_Å": {"Ga–Ga": 2.56, "Al–Al": 2.66, "Mg–Ga": 2.76}, "neighbours": {"Mg1": "2 Ga at 2.83 Å, 2 Al at 2.92 Å and 8 Mg at 3.30 to 3.55 Å", "Mg2": "2 Ga at 2.82 and 2.86 Å, 3 Al (1 at 2.98, 1 at 3.08 and 1 at 3.23 Å) and 7 Mg at 3.00 to 3.55 Å", "Mg3": "2 Ga at 2.77 and 2.80 Å, 3 Al (1 at 2.96, 1 at 3.08 and 1 at 3.18 Å) and 7 Mg at 3.07 to 3.46 Å", "Mg4": "2 Ga at 2.76 and 2.81 Å, 2 Al at 2.88 and 2.92 Å and 8 Mg at 3.02 to 3.62 Å", "Ga": "1 Ga at 2.56 Å and 7 Mg at 2.76 to 2.86 Å", "Al": "1 Al at 2.66 Å and 9 Mg at 2.88 to 3.23 Å"}, "shortest_distances_of_other_pairs_Å": {"Ga–Al": 3.69}, "lowest_mixture_of_other_formulas": [{"formula": "Mg5Ga2", "space_group": "Ibam", "share_of_atoms": 0.636, "formation_energy_eV_per_atom": -0.142, "structure_is_from": "the Materials Project"}, {"formula": "Mg3Al2", "space_group": "P4_132", "share_of_atoms": 0.227, "formation_energy_eV_per_atom": -0.018, "structure_is_from": "OQMD"}, {"formula": "MgAl2", "space_group": "P6_3/mmc", "share_of_atoms": 0.136, "formation_energy_eV_per_atom": -0.012, "structure_is_from": "the Materials Project"}], "energy_above_that_mixture_meV_per_atom": 84}, "structure": {"cell": {"a": 5.685, "b": 6.253, "c": 7.074, "alpha": 92.61, "beta": 101.85, "gamma": 110.78}, "sites": [["Mg", "1a", 0, 0, 0], ["Mg", "2i", 0.1225, 0.6503, 0.3599], ["Mg", "2i", 0.421, 0.979, 0.7486], ["Mg", "2i", 0.4724, 0.5057, 0.7502], ["Ga", "2i", 0.2106, 0.6541, 0.9819], ["Al", "2i", 0.1644, 0.1546, 0.4181]], "relaxed_in": "r²SCAN", "before_relaxation": {"source": "a calculated one from the Alexandria database", "space_group": "P-1", "cell": {"a": 5.758, "b": 6.254, "c": 7.12, "alpha": 91.82, "beta": 102.2, "gamma": 110.69}, "sites": [["Mg", "1a", 0, 0, 0], ["Mg", "2i", 0.1197, 0.6534, 0.3589], ["Mg", "2i", 0.4222, 0.9805, 0.7443], ["Mg", "2i", 0.4704, 0.5039, 0.7445], ["Ga", "2i", 0.2137, 0.6547, 0.9802], ["Al", "2i", 0.1611, 0.1538, 0.414]]}}, "notes_on_the_results": {"notes": ["No moments survive from a start with parallel spins."]}, "run_times": {"relaxation_and_ground_state": ["The learned potential PET-MAD, first guess at the structure, which DFT may not use (11 atoms): 10 s on 4 vCPUs (AMD EPYC).", "r²SCAN single point (11 atoms, 48 k-points, spin-polarised): 26 s on 4 vCPUs (Intel Xeon).", "r²SCAN single point, 3 runs (11 atoms): from 7 s (168 k-points, light settings) to 17 s (420 k-points) on 16 vCPUs (Intel Xeon), summing to 34 s.", "r²SCAN relaxation, 2 runs (11 atoms): 15 s (180 k-points, 6 steps) and 36 s (420 k-points, 5 steps) on 16 vCPUs (Intel Xeon).", "r²SCAN single point with band energies (11 atoms, 210 k-points, bands at 484 k-points): 19 s on 16 vCPUs (Intel Xeon).", "Together these used 30 vCPU-minutes."]}}